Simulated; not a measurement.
{"formula": "BaMg4Ag", "space_group": "Pmma", "property": "optical response and colour of a metal", "method": {"name": "r²SCAN", "program": "dft", "known_error": "In our tests on 21 metals, its reflectance near 633 nm missed the measured one by 4 percentage points in the median, but by 19 to 28 in copper, TiN and AuAl₂, and in an earlier test by 38 in VN."}, "notes": ["The spectrum is that of independent particles, without local fields or spin–orbit coupling. The free electrons' damping isn't calculated, but taken as 0.1 eV. The transitions between bands are smeared by 0.1 eV, and their lifetimes, which would smooth peaks and dips, are left out.", "A reflectance is a flat surface's at normal incidence, and the colour is that of its mirror reflection in daylight. They and ε are means over polarisations. The film is free-standing and has that mean ε, and the sunlight is AM1.5G. The sphere is far smaller than the wavelength, and a value for a range is a mean over photon energy.", "The lowest plasmon is taken as the first energy at which ε₁ rises through zero with an ε₂ under 2, or under 5 if that zero is sharp. The strongest peak of energy loss can lie far higher. Over 8 eV ε₁ often grazes zero, so the plasmon can be many eV wide, and another zero could have counted. Its energy hasn't been tested against measurement."], "structure": {"cell": {"a": 8.926, "b": 4.539, "c": 8.227}, "sites": [["Ba", "2e", 0.25, 0, 0.4046], ["Mg", "2a", 0, 0, 0], ["Mg", "2f", 0.25, 0.5, 0.0457], ["Mg", "4j", 0.0649, 0.5, 0.7254], ["Ag", "2e", 0.25, 0, 0.8143]], "relaxed_in": "r²SCAN", "starting_structure": "a calculated one from the Alexandria database"}, "values": {"unscreened_plasma_energy_of_free_electrons_eV": 3.98, "least_unscreened_plasma_energy_over_polarisations_eV": 2.46, "polarisation_of_plasmon_and_onset": "along b", "lowest_plasmon_eV": 8.93, "interband_onset_eV": null, "reflectance_percent": {"450 nm": 68, "550 nm": 69, "633 nm": 68, "650 nm": 68}, "permittivity_at_633_nm": {"ε1": -12, "ε2": 16}, "interband_ε2": {"0.5 eV": 76, "0.75 eV": 46, "1 eV": 31, "1.25 eV": 23, "1.5 eV": 20, "2 eV": 16, "3 eV": 6.1, "5 eV": 1.6}, "plasmonic_quality_−ε1/ε2_at_633_nm": 0.71, "colour_CIELAB": {"L*": 86, "a*": 0, "b*": 0, "C*": 0}, "sunlight_absorbed_by_an_opaque_piece_percent": 29, "daylight_through_a_10_nm_film_percent": 28, "width_of_hyperbolic_range_eV": 0.0, "absorption_of_a_small_sphere_in_water_um2_per_um3": {"400 to 700 nm": 20, "700 to 1350 nm": 5.0}, "mean_interband_ε2_from_800_to_2500_nm": 36}, "ground_state": {"method": "r²SCAN", "program": "dft", "energy_above_hull_meV_per_atom": 26, "magnetic_order": "none"}, "notes_on_the_results": {"notes": ["The free electrons' plasma energy is 3.98 eV (4.2 along a, 4.9 along b and 2.5 along c). The plasmon is given for light polarised along b, where the crystal conducts best. With the transitions between bands, the lowest plasmon lies at 8.93 eV, where that polarisation's ε₁ rises through zero and ε₂, with the free electrons' part, is 0.42.", "For light polarised along b, the ε₂ of the transitions between bands is already over 1 at 0.3 eV, the lowest energy that is looked at, so no onset is given. A clear window, in which it stays under 1 just above the plasmon, is looked for only where the plasmon lies under 5 eV.", "At 633 nm, depending on the polarisation, it reflects 65% along a, 72% along b and 66% along c, a contrast of 7 points.", "Between 0.5 and 5 eV, a small sphere of it in water absorbs with its most prominent peak at 4.76 eV, where its cross-section for each volume is 256 μm² per μm³ and ε is −2.9 + 1.7i for the polarisation that absorbs most. The sphere's plasmon needs ε₁ near −3.5 and a small ε₂."]}, "run_times": {"this_property": ["r²SCAN single point with independent-particle optics (12 atoms, 200 k-points, 100-point k-mesh for the optics, 172 bands, k·p interpolation between the k-points): 1.9 min on 4 vCPUs (AMD EPYC)."]}}